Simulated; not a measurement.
{"material": "ScAg₄ on 6H-SiC(000-1)", "family": "contacts to silicon carbide", "design": {"semiconductor": "6H-SiC", "face": "(000-1)", "contact": "ScAg4"}, "name": "ScAg₄ on 6H-SiC(000-1)", "semiconductor": "6H-SiC", "semiconductor_face": "(000-1)", "contact": "ScAg4", "contact_structure": "relaxed from COD 2105374", "contact_space_group": "I4/m", "spin": "none, so any magnetic order is left out", "terminating_element": null, "segregated_element": null, "method": "Periodic cells of alternating semiconductor and contact, each with two interfaces and its own orientation of the contact, which takes the strain. The learned potential PET-MAD chose each cell's endings and arrangement. Our DFT code then relaxed all but the semiconductor's middle in r²SCAN (PAW, 480 eV). A barrier joins r²SCAN's Fermi level to the bulk's HSE06 band edges through the electrostatic potential in that middle, with spin–orbit coupling in the valence edge. It is the named face's, and the interface energy is the mean of that face's and the opposite one's. The interface energy is against the bulk semiconductor and the strained contact, whose strain energy is the learned potential's, at the chemical potentials given, which are in the middle of any range that is left free, and against the pure element for any added atoms. That with no reservoir has each cell at the potentials that favour it least, of those that the two crystals allow. A relaxation has settled once its forces are under 0.12 eV/Å and the next step promises under 0.03 eV, or once they are under 0.35 eV/Å and two steps have gained under 0.03 eV.", "check_against_measurements": {"summary": "This method failed its comparison with measurements on such contacts. Against 8 published barriers of cleanly laid or reacted contacts on bare 6H-SiC, it was 0.39 eV off (root mean square), and 0.18 eV too high on average. Seven more, on oxygen-covered 3C-SiC, were 0.71 eV too low. Over all 15, the difference between two contacts was 0.51 eV off, which is worse than the 0.41 eV of predicting none, and had the right sign in only 12 of 23 pairs that differ by 0.2 eV or more. Most compounds, and interface energies, are unchecked. The calculated gaps are 0.11 to 0.14 eV under the measured ones in Hara's thesis (Kyoto University). So these values are this method's, and aren't known to be a real contact's.", "properties": {}}, "notes": ["on this polar face the barrier is rough, as the potential's slope in the semiconductor's middle is followed in a straight line to the face", "every interface is clean and at 0 K; the search lets the outer 3 to 4 Å of each crystal mix, which for a reactive metal can take up most or all of the contact, as that may be only 11 Å thick", "the search is short and can miss the lowest arrangement, and the barriers have no image lowering or band bending", "the k-mesh is shifted to leave out the zone's centre, so states at a band's very edge aren't sampled; a negative barrier means that the Fermi level lies in the band, and its size is rough", "VASP supplied the band edges' small steps from the k-mesh to the true extrema, and the spin–orbit shift", "the search could add or remove outer atoms, so the element that meets the contact needn't be the one that usually ends this face"], "electron_barrier_eV": 0.98, "hole_barrier_eV": 1.93, "hse06_band_gap_eV": 2.91, "interface_energy_J_per_m2": 1.35, "interface_energy_with_no_reservoir_J_per_m2": 1.65, "values_are": "means over the cells", "cells_without_a_result": 0, "barrier_standard_error_eV": 0.16, "barrier_standard_error_is": "from the 0.27 eV by which such a contact's cells usually scatter", "chemical_potentials_against_the_elements_eV": {"Si": -0.36, "C": -0.36, "Sc": -0.49, "Ag": -0.12}, "cells": [{"contact_face": "(100)", "contact_strains_percent": [6.8, 0.1], "area_angstrom2": 57.4, "formula": "C63Ag34Sc13Si63", "electron_barrier_eV": 0.99, "hole_barrier_eV": 1.92, "interface_energy_J_per_m2": 1.34, "rough_electron_barrier_at_the_opposite_face_eV": 0.92, "k_mesh": [4, 4, 1], "largest_force_eV_per_angstrom": 0.08, "relaxation_settled": true, "thickest_mixed_layer_angstrom": 0.0, "contact_atoms": 47, "contact_atoms_over_3.6_angstrom_from_the_semiconductors": 33, "structure_from_the_learned_potential": {"lattice_angstrom": [[6.153, 5.329, 0.0], [-7.692, 2.664, 0.0], [-2.638, -1.267, 38.31]], "species": ["Ag", "Ag", "Ag", "Ag", "Ag", "Ag", "Ag", "Sc", "Sc", "Sc", "Ag", "Ag", "Ag", "Si", "Si", "Si", "Si", "Si", "Si", "Si", "C", "C", "C", "C", "C", "C", "C", "Si", "Si", "Si", "Si", "Si", "Si", "Si", "C", "C", "C", "C", "C", "C", "C", "Si", "Si", "Si", "Si", "Si", "Si", "Si", "C", "C", "C", "C", "C", "C", "C", "Si", "Si", "Si", "Si", "Si", "Si", "Si", "C", "C", "C", "C", "C", "C", "C", "Si", "Si", "Si", "Si", "Si", "Si", "Si", "C", "C", "C", "C", "C", "C", "C", "Si", "Si", "Si", "Si", "Si", "Si", "Si", "C", "C", "C", "C", "C", "C", "C", "Si", "Si", "Si", "Si", "Si", "Si", "Si", "C", "C", "C", "C", "C", "C", "C", "Si", "Si", "Si", "Si", "Si", "Si", "Si", "C", "C", "C", "C", "C", "C", "C", "Si", "Si", "Si", "Si", "Si", "Si", "Si", "C", "C", "C", "C", "C", "C", "C", "Sc", "Sc", "Sc", "Sc", "Ag", "Ag", "Ag", "Ag", "Ag", "Ag", "Ag", "Ag", "Sc", "Sc", "Ag", "Ag", "Ag", "Ag", "Ag", "Ag", "Ag", "Ag", "Sc", "Sc", "Ag", "Ag", "Ag", "Ag", "Ag", "Ag", "Ag", "Ag", "Sc", "Sc"], "cartesian_positions_angstrom": [[-4.868, 3.995, -15.458], [-0.898, 2.526, -15.356], [1.672, 3.909, -14.948], [-2.186, 5.207, -14.937], [4.293, 5.147, -14.561], [0.331, 6.511, -14.446], [-3.184, 3.117, -13.413], [-6.107, 3.533, -12.708], [-0.1, 3.919, -12.718], [3.306, 3.316, -12.623], [2.18, 5.918, -12.608], [-1.228, 1.354, -12.522], [-1.614, 6.556, -12.494], [1.574, 4.47, -10.435], [-4.612, 4.392, -10.432], [-1.594, 4.499, -10.413], [-0.033, 1.8, -10.395], [-3.073, 1.77, -10.393], [-0.03, 7.044, -10.383], [4.68, 4.456, -10.34], [-0.004, 3.59, -9.838], [3.1, 3.543, -9.831], [-6.18, 3.534, -9.832], [-3.078, 3.54, -9.766], [1.539, 6.22, -9.738], [-1.541, 0.895, -9.715], [-1.535, 6.213, -9.647], [-0.004, 3.572, -7.9], [3.087, 3.55, -7.897], [-6.16, 3.544, -7.896], [-3.078, 3.552, -7.873], [1.54, 6.218, -7.853], [-1.538, 0.893, -7.84], [-1.536, 6.216, -7.804], [1.537, 2.666, -7.299], [-4.621, 2.669, -7.26], [-1.532, 2.676, -7.258], [3.077, 5.322, -7.252], [-3.086, 5.324, -7.244], [0.009, 5.324, -7.234], [0.005, 0.009, -7.235], [-4.615, 2.668, -5.353], [-3.083, 5.328, -5.346], [-1.535, 2.67, -5.352], [0.006, 5.325, -5.34], [0.005, 0.006, -5.341], [1.539, 2.665, -5.369], [3.077, 5.326, -5.349], [-6.15, 3.558, -4.725], [3.072, 3.551, -4.725], [-3.076, 3.552, -4.724], [-1.539, 6.217, -4.723], [-1.539, 0.89, -4.724], [0.004, 3.549, -4.724], [1.541, 6.22, -4.723], [-6.153, 3.553, -2.831], [3.077, 3.553, -2.831], [-3.077, 3.553, -2.831], [-1.538, 6.217, -2.831], [-1.538, 0.888, -2.831], [0.0, 3.553, -2.831], [1.538, 6.217, -2.831], [0.0, 1.776, -2.204], [1.538, 4.441, -2.204], [-4.615, 4.441, -2.204], [4.615, 4.441, -2.204], [-3.077, 1.776, -2.204], [-1.538, 4.441, -2.204], [0.0, 7.105, -2.204], [0.0, 1.776, -0.317], [1.538, 4.441, -0.317], [-4.615, 4.441, -0.317], [4.615, 4.441, -0.317], [-3.077, 1.776, -0.317], [-1.538, 4.441, -0.317], [0.0, 7.105, -0.317], [-4.615, 2.664, 0.307], [-3.077, 5.329, 0.307], [-1.538, 2.664, 0.307], [0.0, 5.329, 0.307], [0.0, 0.0, 0.307], [1.538, 2.664, 0.307], [3.077, 5.329, 0.307], [-4.615, 2.664, 2.2], [-3.077, 5.329, 2.2], [-1.538, 2.664, 2.2], [0.0, 5.329, 2.2], [0.0, 0.0, 2.2], [1.538, 2.664, 2.2], [3.077, 5.329, 2.2], [0.0, 1.776, 2.831], [1.538, 4.441, 2.831], [-4.615, 4.441, 2.831], [4.615, 4.441, 2.831], [-3.077, 1.776, 2.831], [-1.538, 4.441, 2.831], [0.0, 7.105, 2.831], [-0.002, 1.776, 4.715], [1.539, 4.438, 4.72], [-4.614, 4.441, 4.718], [4.616, 4.436, 4.718], [-3.081, 1.774, 4.715], [-1.536, 4.438, 4.718], [-0.0, 7.103, 4.717], [-6.156, 3.553, 5.342], [3.078, 3.552, 5.356], [-3.076, 3.55, 5.345], [-1.535, 6.213, 5.352], [-1.542, 0.885, 5.341], [0.002, 3.551, 5.354], [1.536, 6.213, 5.352], [-1.549, 0.888, 7.217], [-6.158, 3.557, 7.218], [-3.075, 3.548, 7.225], [1.531, 6.214, 7.235], [-1.537, 6.204, 7.235], [0.007, 3.545, 7.238], [3.084, 3.549, 7.242], [-0.012, 0.0, 7.829], [-4.627, 2.664, 7.835], [-1.534, 2.653, 7.849], [-3.068, 5.32, 7.857], [3.074, 5.336, 7.868], [1.545, 2.658, 7.868], [0.003, 5.319, 7.887], [-0.02, 0.01, 9.698], [-4.622, 2.707, 9.716], [-1.529, 2.676, 9.74], [3.021, 5.347, 9.763], [-3.052, 5.266, 9.759], [1.61, 2.68, 9.77], [-0.002, 5.256, 9.789], [-3.073, 3.518, 10.364], [3.129, 3.558, 10.379], [-1.544, 6.232, 10.406], [-6.177, 3.534, 10.409], [1.526, 6.264, 10.425], [0.021, 3.497, 10.426], [-1.556, 0.906, 10.474], [4.501, 4.4, 11.869], [0.01, 6.966, 11.875], [0.237, 1.853, 11.996], [-3.065, 2.159, 12.107], [-0.735, 4.199, 13.08], [-4.558, 4.88, 13.129], [1.981, 5.056, 13.581], [-1.699, 6.609, 14.114], [-1.511, 1.128, 14.324], [-5.246, 2.483, 14.418], [1.0, 2.49, 14.919], [-2.709, 3.795, 14.984], [3.626, 3.827, 15.613], [-0.005, 5.136, 15.718], [-7.477, 2.582, 16.458], [-3.598, 1.173, 16.308], [-1.01, 2.548, 16.941], [-4.876, 3.897, 16.926], [1.609, 3.854, 17.663], [-2.253, 5.244, 17.548], [0.429, 6.587, 18.261], [4.187, 5.24, 18.275], [0.69, 1.256, 18.921], [-3.154, 2.587, 18.859], [-0.567, 3.954, 19.511], [-4.351, 5.232, 19.507], [-1.726, 6.633, 20.128], [2.06, 5.302, 20.219], [-5.279, 2.603, 20.88], [-1.49, 1.28, 20.85], [1.162, 2.633, 21.361], [-2.679, 3.929, 21.406], [-0.087, 5.409, 22.173], [3.84, 3.985, 22.042]]}, "structure_relaxed_in_r2scan": {"lattice_angstrom": [[6.153, 5.329, 0.0], [-7.692, 2.664, 0.0], [-2.609, -1.182, 38.264]], "species": ["Ag", "Ag", "Ag", "Ag", "Ag", "Ag", "Ag", "Sc", "Sc", "Sc", "Ag", "Ag", "Ag", "Si", "Si", "Si", "Si", "Si", "Si", "Si", "C", "C", "C", "C", "C", "C", "C", "Si", "Si", "Si", "Si", "Si", "Si", "Si", "C", "C", "C", "C", "C", "C", "C", "Si", "Si", "Si", "Si", "Si", "Si", "Si", "C", "C", "C", "C", "C", "C", "C", "Si", "Si", "Si", "Si", "Si", "Si", "Si", "C", "C", "C", "C", "C", "C", "C", "Si", "Si", "Si", "Si", "Si", "Si", "Si", "C", "C", "C", "C", "C", "C", "C", "Si", "Si", "Si", "Si", "Si", "Si", "Si", "C", "C", "C", "C", "C", "C", "C", "Si", "Si", "Si", "Si", "Si", "Si", "Si", "C", "C", "C", "C", "C", "C", "C", "Si", "Si", "Si", "Si", "Si", "Si", "Si", "C", "C", "C", "C", "C", "C", "C", "Si", "Si", "Si", "Si", "Si", "Si", "Si", "C", "C", "C", "C", "C", "C", "C", "Sc", "Sc", "Sc", "Sc", "Ag", "Ag", "Ag", "Ag", "Ag", "Ag", "Ag", "Ag", "Sc", "Sc", "Ag", "Ag", "Ag", "Ag", "Ag", "Ag", "Ag", "Ag", "Sc", "Sc", "Ag", "Ag", "Ag", "Ag", "Ag", "Ag", "Ag", "Ag", "Sc", "Sc"], "cartesian_positions_angstrom": [[-4.89, 3.897, -15.386], [-0.896, 2.477, -15.337], [1.695, 3.883, -14.945], [-2.214, 5.158, -14.935], [4.327, 5.09, -14.572], [0.294, 6.449, -14.442], [-3.199, 3.17, -13.258], [-6.152, 3.496, -12.708], [-0.053, 3.852, -12.707], [3.312, 3.315, -12.6], [2.204, 5.912, -12.634], [-1.229, 1.319, -12.556], [-1.598, 6.405, -12.473], [1.574, 4.464, -10.447], [-4.626, 4.395, -10.441], [-1.599, 4.508, -10.41], [-0.026, 1.806, -10.409], [-3.069, 1.775, -10.416], [-0.025, 7.046, -10.382], [4.683, 4.473, -10.355], [-0.008, 3.594, -9.832], [3.104, 3.545, -9.83], [-6.179, 3.538, -9.818], [-3.086, 3.548, -9.767], [1.542, 6.224, -9.741], [-1.542, 0.904, -9.71], [-1.538, 6.223, -9.639], [-0.006, 3.574, -7.902], [3.089, 3.555, -7.901], [-6.161, 3.548, -7.893], [-3.079, 3.556, -7.878], [1.539, 6.222, -7.862], [-1.54, 0.897, -7.844], [-1.537, 6.222, -7.802], [1.537, 2.671, -7.292], [-4.62, 2.672, -7.253], [-1.534, 2.679, -7.251], [3.076, 5.325, -7.248], [-3.086, 5.328, -7.237], [0.008, 5.328, -7.229], [0.002, 0.014, -7.225], [-4.617, 2.668, -5.354], [-3.084, 5.329, -5.346], [-1.537, 2.672, -5.353], [0.005, 5.326, -5.342], [0.003, 0.008, -5.34], [1.537, 2.668, -5.368], [3.076, 5.327, -5.351], [-6.15, 3.56, -4.722], [3.072, 3.553, -4.722], [-3.077, 3.553, -4.72], [-1.539, 6.218, -4.72], [-1.54, 0.893, -4.721], [0.002, 3.551, -4.721], [1.54, 6.22, -4.72], [-6.153, 3.553, -2.831], [3.077, 3.553, -2.831], [-3.077, 3.553, -2.831], [-1.538, 6.217, -2.831], [-1.538, 0.888, -2.831], [0.0, 3.553, -2.831], [1.538, 6.217, -2.831], [0.0, 1.776, -2.204], [1.538, 4.441, -2.204], [-4.615, 4.441, -2.204], [4.615, 4.441, -2.204], [-3.077, 1.776, -2.204], [-1.538, 4.441, -2.204], [0.0, 7.105, -2.204], [0.0, 1.776, -0.317], [1.538, 4.441, -0.317], [-4.615, 4.441, -0.317], [4.615, 4.441, -0.317], [-3.077, 1.776, -0.317], [-1.538, 4.441, -0.317], [0.0, 7.105, -0.317], [-4.615, 2.664, 0.307], [-3.077, 5.329, 0.307], [-1.538, 2.664, 0.307], [0.0, 5.329, 0.307], [0.0, 0.0, 0.307], [1.538, 2.664, 0.307], [3.077, 5.329, 0.307], [-4.615, 2.664, 2.2], [-3.077, 5.329, 2.2], [-1.538, 2.664, 2.2], [0.0, 5.329, 2.2], [0.0, 0.0, 2.2], [1.538, 2.664, 2.2], [3.077, 5.329, 2.2], [0.0, 1.776, 2.831], [1.538, 4.441, 2.831], [-4.615, 4.441, 2.831], [4.615, 4.441, 2.831], [-3.077, 1.776, 2.831], [-1.538, 4.441, 2.831], [0.0, 7.105, 2.831], [-0.002, 1.774, 4.716], [1.539, 4.436, 4.721], [-4.615, 4.439, 4.72], [4.615, 4.435, 4.72], [-3.081, 1.772, 4.717], [-1.537, 4.436, 4.72], [-0.001, 7.101, 4.719], [-6.157, 3.551, 5.341], [3.076, 3.549, 5.354], [-3.077, 3.547, 5.345], [-1.536, 6.21, 5.35], [-1.543, 0.883, 5.338], [0.001, 3.549, 5.352], [1.535, 6.21, 5.35], [-1.549, 0.885, 7.219], [-6.159, 3.551, 7.224], [-3.075, 3.544, 7.232], [1.53, 6.209, 7.239], [-1.539, 6.199, 7.24], [0.004, 3.539, 7.243], [3.083, 3.545, 7.249], [-0.015, -0.005, 7.83], [-4.629, 2.658, 7.836], [-1.534, 2.646, 7.85], [-3.069, 5.316, 7.86], [3.074, 5.332, 7.866], [1.542, 2.652, 7.87], [0.001, 5.314, 7.889], [-0.017, 0.001, 9.702], [-4.612, 2.695, 9.721], [-1.537, 2.667, 9.748], [3.028, 5.343, 9.762], [-3.066, 5.268, 9.765], [1.595, 2.674, 9.775], [-0.007, 5.247, 9.796], [-3.075, 3.518, 10.355], [3.11, 3.552, 10.375], [-1.549, 6.23, 10.405], [-6.179, 3.517, 10.398], [1.536, 6.252, 10.429], [0.005, 3.492, 10.431], [-1.548, 0.891, 10.471], [4.464, 4.388, 11.874], [0.028, 6.943, 11.863], [0.25, 1.847, 12.01], [-3.074, 2.292, 12.198], [-0.702, 4.183, 13.128], [-4.578, 4.908, 13.237], [2.014, 5.107, 13.658], [-1.715, 6.609, 14.091], [-1.521, 1.142, 14.334], [-5.246, 2.456, 14.412], [0.981, 2.541, 14.954], [-2.698, 3.823, 15.015], [3.665, 3.871, 15.667], [-0.024, 5.168, 15.749], [-7.486, 2.576, 16.444], [-3.595, 1.192, 16.324], [-1.002, 2.559, 16.951], [-4.88, 3.918, 16.909], [1.621, 3.88, 17.676], [-2.246, 5.236, 17.572], [0.439, 6.632, 18.246], [4.188, 5.267, 18.286], [0.708, 1.287, 18.899], [-3.147, 2.617, 18.843], [-0.555, 3.965, 19.513], [-4.339, 5.219, 19.491], [-1.691, 6.673, 20.114], [2.066, 5.364, 20.209], [-5.279, 2.633, 20.867], [-1.454, 1.296, 20.846], [1.183, 2.686, 21.314], [-2.674, 3.927, 21.382], [-0.075, 5.42, 22.154], [3.866, 3.989, 21.971]]}}, {"contact_face": "(121)", "contact_strains_percent": [6.0, 4.2], "area_angstrom2": 41.0, "formula": "C45Ag22Sc8Si45", "electron_barrier_eV": 1.05, "hole_barrier_eV": 1.85, "interface_energy_J_per_m2": 1.29, "rough_electron_barrier_at_the_opposite_face_eV": 0.88, "k_mesh": [6, 4, 1], "largest_force_eV_per_angstrom": 0.066, "relaxation_settled": true, "thickest_mixed_layer_angstrom": 0.0, "contact_atoms": 30, "contact_atoms_over_3.6_angstrom_from_the_semiconductors": 20, "structure_from_the_learned_potential": {"lattice_angstrom": [[4.615, 2.664, 0.0], [-6.153, 5.329, 0.0], [-0.219, 0.273, 36.532]], "species": ["Sc", "Ag", "Ag", "Ag", "Ag", "Ag", "Ag", "Sc", "Ag", "Sc", "Si", "Si", "Si", "Si", "Si", "C", "C", "C", "C", "C", "Si", "Si", "Si", "Si", "Si", "C", "C", "C", "C", "C", "Si", "Si", "Si", "Si", "Si", "C", "C", "C", "C", "C", "Si", "Si", "Si", "Si", "Si", "C", "C", "C", "C", "C", "Si", "Si", "Si", "Si", "Si", "C", "C", "C", "C", "C", "Si", "Si", "Si", "Si", "Si", "C", "C", "C", "C", "C", "Si", "Si", "Si", "Si", "Si", "C", "C", "C", "C", "C", "Si", "Si", "Si", "Si", "Si", "C", "C", "C", "C", "C", "Si", "Si", "Si", "Si", "Si", "C", "C", "C", "C", "C", "Sc", "Sc", "Ag", "Ag", "Ag", "Ag", "Ag", "Ag", "Ag", "Sc", "Ag", "Sc", "Ag", "Ag", "Ag", "Ag", "Sc", "Ag", "Ag", "Ag"], "cartesian_positions_angstrom": [[1.889, 2.424, -15.1], [-1.247, 7.806, -15.066], [0.274, 5.089, -14.984], [-1.262, 2.452, -14.997], [-2.796, 5.065, -14.968], [-4.422, 6.036, -12.695], [3.287, 3.402, -12.692], [-1.46, 6.179, -12.637], [-2.928, 3.278, -12.629], [0.089, 3.406, -12.549], [-1.551, 4.417, -10.439], [-4.568, 4.47, -10.414], [3.019, 1.808, -10.402], [-0.011, 1.698, -10.38], [1.566, 4.487, -10.378], [-1.543, 6.233, -9.864], [0.011, 3.536, -9.834], [-4.616, 6.216, -9.713], [-3.072, 3.575, -9.714], [3.054, 3.553, -9.71], [-1.541, 6.224, -7.907], [0.002, 3.548, -7.895], [-3.072, 3.562, -7.846], [-4.613, 6.22, -7.841], [3.072, 3.552, -7.838], [-0.008, 5.328, -7.278], [-1.538, 7.986, -7.252], [-3.066, 5.34, -7.249], [-1.531, 2.67, -7.251], [1.529, 2.67, -7.242], [-3.07, 5.334, -5.349], [-1.533, 2.667, -5.349], [-0.002, 5.327, -5.361], [0.002, -0.007, -5.349], [1.534, 2.668, -5.344], [1.539, 0.888, -4.724], [-3.078, 3.552, -4.73], [-1.534, 6.215, -4.72], [3.079, 3.552, -4.724], [-0.001, 3.556, -4.72], [1.538, 0.888, -2.831], [-3.077, 3.553, -2.831], [-1.538, 6.217, -2.831], [3.077, 3.553, -2.831], [0.0, 3.553, -2.831], [0.0, 1.776, -2.204], [-4.615, 4.441, -2.204], [-3.077, 7.105, -2.204], [1.538, 4.441, -2.204], [-1.538, 4.441, -2.204], [0.0, 1.776, -0.317], [-4.615, 4.441, -0.317], [-3.077, 7.105, -0.317], [1.538, 4.441, -0.317], [-1.538, 4.441, -0.317], [-3.077, 5.329, 0.307], [-1.538, 2.664, 0.307], [0.0, 5.329, 0.307], [0.0, 0.0, 0.307], [1.538, 2.664, 0.307], [-3.077, 5.329, 2.2], [-1.538, 2.664, 2.2], [0.0, 5.329, 2.2], [0.0, 0.0, 2.2], [1.538, 2.664, 2.2], [0.0, 1.776, 2.831], [-4.615, 4.441, 2.831], [-3.077, 7.105, 2.831], [1.538, 4.441, 2.831], [-1.538, 4.441, 2.831], [-0.001, 1.774, 4.72], [-4.614, 4.438, 4.718], [-3.076, 7.106, 4.717], [1.537, 4.439, 4.722], [-1.538, 4.438, 4.72], [1.541, 0.885, 5.345], [-3.077, 3.552, 5.351], [-1.539, 6.217, 5.345], [3.076, 3.55, 5.35], [-0.002, 3.549, 5.351], [-4.607, 6.216, 7.225], [-1.532, 6.219, 7.226], [-3.076, 3.544, 7.238], [3.072, 3.553, 7.238], [-0.014, 3.542, 7.239], [-0.008, 5.329, 7.852], [1.536, 2.652, 7.852], [0.011, 0.002, 7.853], [-3.067, 5.332, 7.856], [-1.551, 2.654, 7.871], [0.023, 0.048, 9.739], [1.503, 2.672, 9.744], [-3.018, 5.314, 9.744], [-0.009, 5.291, 9.746], [-1.568, 2.643, 9.794], [-0.03, 3.532, 10.338], [3.061, 3.519, 10.383], [-3.111, 3.546, 10.392], [-1.517, 6.263, 10.443], [-4.563, 6.206, 10.448], [3.056, 1.887, 11.949], [-4.521, 4.361, 11.976], [0.034, 1.867, 12.384], [-1.401, 4.402, 12.385], [1.614, 4.49, 12.407], [-6.088, 5.341, 14.474], [-2.999, 5.384, 14.469], [1.68, 2.681, 14.576], [0.09, 5.465, 14.581], [-1.437, 2.697, 14.71], [-1.465, 6.241, 16.847], [-4.526, 6.245, 16.862], [-3.03, 3.654, 16.908], [0.171, 3.616, 16.891], [3.201, 3.547, 16.914], [1.636, 4.52, 19.188], [-1.435, 4.492, 19.205], [0.056, 1.851, 19.174], [3.205, 1.761, 19.19], [-4.526, 4.5, 19.219]]}, "structure_relaxed_in_r2scan": {"lattice_angstrom": [[4.615, 2.664, 0.0], [-6.153, 5.329, 0.0], [-0.182, 0.252, 36.557]], "species": ["Sc", "Ag", "Ag", "Ag", "Ag", "Ag", "Ag", "Sc", "Ag", "Sc", "Si", "Si", "Si", "Si", "Si", "C", "C", "C", "C", "C", "Si", "Si", "Si", "Si", "Si", "C", "C", "C", "C", "C", "Si", "Si", "Si", "Si", "Si", "C", "C", "C", "C", "C", "Si", "Si", "Si", "Si", "Si", "C", "C", "C", "C", "C", "Si", "Si", "Si", "Si", "Si", "C", "C", "C", "C", "C", "Si", "Si", "Si", "Si", "Si", "C", "C", "C", "C", "C", "Si", "Si", "Si", "Si", "Si", "C", "C", "C", "C", "C", "Si", "Si", "Si", "Si", "Si", "C", "C", "C", "C", "C", "Si", "Si", "Si", "Si", "Si", "C", "C", "C", "C", "C", "Sc", "Sc", "Ag", "Ag", "Ag", "Ag", "Ag", "Ag", "Ag", "Sc", "Ag", "Sc", "Ag", "Ag", "Ag", "Ag", "Sc", "Ag", "Ag", "Ag"], "cartesian_positions_angstrom": [[1.811, 2.51, -15.183], [-1.297, 7.858, -15.042], [0.234, 5.129, -14.958], [-1.298, 2.521, -14.99], [-2.856, 5.159, -14.975], [-4.487, 6.119, -12.718], [3.22, 3.44, -12.712], [-1.482, 6.234, -12.608], [-2.952, 3.365, -12.674], [0.102, 3.406, -12.504], [-1.542, 4.411, -10.436], [-4.555, 4.448, -10.425], [3.025, 1.792, -10.399], [-0.0, 1.675, -10.378], [1.58, 4.468, -10.402], [-1.534, 6.22, -9.85], [0.02, 3.518, -9.836], [-4.607, 6.193, -9.701], [-3.058, 3.553, -9.715], [3.066, 3.537, -9.698], [-1.534, 6.214, -7.908], [0.011, 3.535, -7.904], [-3.064, 3.55, -7.853], [-4.608, 6.206, -7.839], [3.077, 3.542, -7.836], [0.0, 5.316, -7.276], [-1.533, 7.976, -7.241], [-3.06, 5.327, -7.243], [-1.524, 2.661, -7.244], [1.535, 2.658, -7.235], [-3.067, 5.328, -5.35], [-1.53, 2.662, -5.35], [-0.0, 5.322, -5.363], [0.004, -0.013, -5.347], [1.536, 2.662, -5.345], [1.541, 0.884, -4.721], [-3.075, 3.547, -4.728], [-1.532, 6.21, -4.718], [3.08, 3.548, -4.721], [0.002, 3.552, -4.718], [1.538, 0.888, -2.831], [-3.077, 3.553, -2.831], [-1.538, 6.217, -2.831], [3.077, 3.553, -2.831], [0.0, 3.553, -2.831], [0.0, 1.776, -2.204], [-4.615, 4.441, -2.204], [-3.077, 7.105, -2.204], [1.538, 4.441, -2.204], [-1.538, 4.441, -2.204], [0.0, 1.776, -0.317], [-4.615, 4.441, -0.317], [-3.077, 7.105, -0.317], [1.538, 4.441, -0.317], [-1.538, 4.441, -0.317], [-3.077, 5.329, 0.307], [-1.538, 2.664, 0.307], [0.0, 5.329, 0.307], [0.0, 0.0, 0.307], [1.538, 2.664, 0.307], [-3.077, 5.329, 2.2], [-1.538, 2.664, 2.2], [0.0, 5.329, 2.2], [0.0, 0.0, 2.2], [1.538, 2.664, 2.2], [0.0, 1.776, 2.831], [-4.615, 4.441, 2.831], [-3.077, 7.105, 2.831], [1.538, 4.441, 2.831], [-1.538, 4.441, 2.831], [-0.002, 1.774, 4.719], [-4.615, 4.437, 4.716], [-3.077, 7.104, 4.716], [1.536, 4.437, 4.721], [-1.54, 4.436, 4.719], [1.539, 0.883, 5.34], [-3.079, 3.55, 5.348], [-1.54, 6.215, 5.341], [3.076, 3.548, 5.347], [-0.002, 3.549, 5.35], [-4.608, 6.214, 7.222], [-1.532, 6.215, 7.225], [-3.078, 3.54, 7.238], [3.07, 3.551, 7.237], [-0.016, 3.539, 7.242], [-0.011, 5.327, 7.855], [1.535, 2.645, 7.849], [0.011, -0.002, 7.847], [-3.069, 5.329, 7.855], [-1.555, 2.65, 7.87], [0.021, 0.036, 9.731], [1.497, 2.67, 9.742], [-3.029, 5.312, 9.743], [-0.009, 5.283, 9.752], [-1.562, 2.641, 9.792], [-0.03, 3.526, 10.345], [3.063, 3.514, 10.371], [-3.108, 3.544, 10.395], [-1.522, 6.258, 10.44], [-4.57, 6.198, 10.446], [3.042, 1.916, 11.937], [-4.522, 4.346, 11.988], [0.062, 1.895, 12.451], [-1.392, 4.434, 12.434], [1.648, 4.523, 12.461], [-6.081, 5.331, 14.478], [-3.003, 5.419, 14.486], [1.708, 2.738, 14.612], [0.108, 5.473, 14.624], [-1.417, 2.731, 14.758], [-1.454, 6.257, 16.873], [-4.52, 6.28, 16.897], [-3.038, 3.698, 16.928], [0.199, 3.64, 16.927], [3.222, 3.567, 16.932], [1.624, 4.588, 19.196], [-1.429, 4.537, 19.25], [0.012, 1.87, 19.193], [3.246, 1.786, 19.202], [-4.526, 4.546, 19.254]]}}, {"contact_face": "(211)", "contact_strains_percent": [6.0, 4.2], "area_angstrom2": 41.0, "formula": "C45Ag20Sc8Si44", "electron_barrier_eV": 0.9, "hole_barrier_eV": 2.01, "interface_energy_J_per_m2": 1.41, "rough_electron_barrier_at_the_opposite_face_eV": 1.77, "k_mesh": [6, 4, 1], "largest_force_eV_per_angstrom": 0.039, "relaxation_settled": true, "thickest_mixed_layer_angstrom": 0.0, "contact_atoms": 28, "contact_atoms_over_3.6_angstrom_from_the_semiconductors": 18, "structure_from_the_learned_potential": {"lattice_angstrom": [[4.615, 2.664, 0.0], [-6.153, 5.329, 0.0], [-2.651, 2.6, 35.454]], "species": ["Ag", "Ag", "Sc", "Ag", "Ag", "Ag", "Ag", "Sc", "Si", "Si", "Si", "Si", "C", "C", "C", "C", "C", "Si", "Si", "Si", "Si", "Si", "C", "C", "C", "C", "C", "Si", "Si", "Si", "Si", "Si", "C", "C", "C", "C", "C", "Si", "Si", "Si", "Si", "Si", "C", "C", "C", "C", "C", "Si", "Si", "Si", "Si", "Si", "C", "C", "C", "C", "C", "Si", "Si", "Si", "Si", "Si", "C", "C", "C", "C", "C", "Si", "Si", "Si", "Si", "Si", "C", "C", "C", "C", "C", "Si", "Si", "Si", "Si", "Si", "C", "C", "C", "C", "C", "Si", "Si", "Si", "Si", "Si", "C", "C", "C", "C", "C", "Sc", "Sc", "Sc", "Ag", "Ag", "Ag", "Ag", "Sc", "Ag", "Ag", "Ag", "Ag", "Sc", "Ag", "Ag", "Ag", "Ag", "Sc", "Ag", "Ag"], "cartesian_positions_angstrom": [[-0.986, 7.18, -14.982], [-1.332, 4.363, -14.089], [-1.535, 1.468, -13.675], [-2.885, 6.599, -13.003], [-3.804, 3.431, -12.874], [0.688, 3.192, -12.548], [-5.371, 5.716, -12.518], [-1.558, 4.474, -10.928], [3.088, 1.794, -10.381], [1.517, 4.441, -10.33], [0.014, 1.766, -10.334], [-4.624, 4.425, -10.295], [3.075, 3.565, -9.778], [0.038, 3.508, -9.761], [-3.124, 3.521, -9.753], [-1.56, 6.291, -9.747], [-4.591, 6.22, -9.746], [-0.007, 3.561, -7.896], [-1.54, 6.213, -7.894], [-3.071, 3.555, -7.893], [3.076, 3.553, -7.864], [-4.612, 6.22, -7.847], [-1.537, 2.667, -7.254], [-0.001, 5.331, -7.25], [-3.073, 5.327, -7.247], [1.536, 2.67, -7.241], [-1.54, 7.993, -7.24], [-3.073, 5.327, -5.353], [-1.536, 2.666, -5.355], [-0.0, 5.329, -5.359], [0.001, 0.001, -5.348], [1.54, 2.667, -5.348], [1.542, 0.888, -4.717], [-3.076, 3.551, -4.72], [-1.537, 6.216, -4.718], [3.078, 3.555, -4.716], [-0.0, 3.554, -4.719], [1.538, 0.888, -2.831], [-3.077, 3.553, -2.831], [-1.538, 6.217, -2.831], [3.077, 3.553, -2.831], [0.0, 3.553, -2.831], [0.0, 1.776, -2.204], [-4.615, 4.441, -2.204], [-3.077, 7.105, -2.204], [1.538, 4.441, -2.204], [-1.538, 4.441, -2.204], [0.0, 1.776, -0.317], [-4.615, 4.441, -0.317], [-3.077, 7.105, -0.317], [1.538, 4.441, -0.317], [-1.538, 4.441, -0.317], [-3.077, 5.329, 0.307], [-1.538, 2.664, 0.307], [0.0, 5.329, 0.307], [0.0, 0.0, 0.307], [1.538, 2.664, 0.307], [-3.077, 5.329, 2.2], [-1.538, 2.664, 2.2], [0.0, 5.329, 2.2], [0.0, 0.0, 2.2], [1.538, 2.664, 2.2], [0.0, 1.776, 2.831], [-4.615, 4.441, 2.831], [-3.077, 7.105, 2.831], [1.538, 4.441, 2.831], [-1.538, 4.441, 2.831], [0.0, 1.774, 4.716], [-4.615, 4.438, 4.715], [-3.075, 7.103, 4.713], [1.536, 4.439, 4.718], [-1.54, 4.438, 4.718], [1.541, 0.887, 5.344], [-3.08, 3.552, 5.352], [-1.538, 6.215, 5.348], [3.077, 3.548, 5.345], [-0.001, 3.549, 5.353], [-1.536, 6.214, 7.227], [3.078, 3.549, 7.222], [-4.604, 6.218, 7.223], [-3.086, 3.551, 7.235], [-0.006, 3.544, 7.238], [-1.553, 2.651, 7.85], [-6.14, 5.331, 7.842], [-3.075, 5.336, 7.866], [-0.009, 5.323, 7.864], [1.546, 2.657, 7.859], [-6.128, 5.326, 9.723], [-1.607, 2.664, 9.737], [-0.018, 5.264, 9.763], [1.562, 2.693, 9.754], [-3.047, 5.331, 9.761], [-0.025, 3.503, 10.353], [-3.116, 3.557, 10.382], [3.103, 3.53, 10.424], [-1.529, 6.238, 10.436], [1.561, 0.895, 10.476], [-0.117, 1.881, 11.867], [-4.572, 4.225, 12.001], [3.061, 1.796, 12.147], [-1.765, 4.174, 12.446], [1.08, 4.246, 13.44], [0.749, 0.719, 14.202], [-1.168, 5.909, 14.446], [-1.292, 2.908, 14.959], [2.789, 2.613, 15.01], [-3.441, 4.941, 15.8], [0.742, 4.776, 16.283], [0.742, 1.857, 16.769], [-1.379, 6.918, 17.092], [-1.616, 3.914, 17.669], [2.846, 3.632, 17.814], [-3.708, 5.936, 18.674], [0.559, 5.767, 18.97], [0.394, 2.732, 19.434], [-1.593, 7.728, 19.876], [-1.64, 4.723, 20.371]]}, "structure_relaxed_in_r2scan": {"lattice_angstrom": [[4.615, 2.664, 0.0], [-6.153, 5.329, 0.0], [-2.669, 2.708, 35.426]], "species": ["Ag", "Ag", "Sc", "Ag", "Ag", "Ag", "Ag", "Sc", "Si", "Si", "Si", "Si", "C", "C", "C", "C", "C", "Si", "Si", "Si", "Si", "Si", "C", "C", "C", "C", "C", "Si", "Si", "Si", "Si", "Si", "C", "C", "C", "C", "C", "Si", "Si", "Si", "Si", "Si", "C", "C", "C", "C", "C", "Si", "Si", "Si", "Si", "Si", "C", "C", "C", "C", "C", "Si", "Si", "Si", "Si", "Si", "C", "C", "C", "C", "C", "Si", "Si", "Si", "Si", "Si", "C", "C", "C", "C", "C", "Si", "Si", "Si", "Si", "Si", "C", "C", "C", "C", "C", "Si", "Si", "Si", "Si", "Si", "C", "C", "C", "C", "C", "Sc", "Sc", "Sc", "Ag", "Ag", "Ag", "Ag", "Sc", "Ag", "Ag", "Ag", "Ag", "Sc", "Ag", "Ag", "Ag", "Ag", "Sc", "Ag", "Ag"], "cartesian_positions_angstrom": [[-0.952, 7.064, -14.94], [-1.352, 4.312, -14.025], [-1.543, 1.392, -13.654], [-2.912, 6.569, -12.985], [-3.787, 3.329, -12.805], [0.68, 3.137, -12.519], [-5.368, 5.645, -12.509], [-1.559, 4.484, -10.892], [3.089, 1.798, -10.407], [1.521, 4.465, -10.34], [0.019, 1.771, -10.329], [-4.614, 4.435, -10.311], [3.077, 3.576, -9.792], [0.052, 3.515, -9.757], [-3.125, 3.532, -9.73], [-1.555, 6.312, -9.745], [-4.585, 6.233, -9.742], [-0.008, 3.566, -7.885], [-1.541, 6.219, -7.89], [-3.071, 3.563, -7.877], [3.076, 3.56, -7.868], [-4.61, 6.228, -7.846], [-1.537, 2.67, -7.248], [-0.002, 5.337, -7.245], [-3.074, 5.335, -7.239], [1.537, 2.678, -7.239], [-1.54, 8.002, -7.24], [-3.075, 5.332, -5.35], [-1.537, 2.668, -5.353], [-0.002, 5.332, -5.356], [-0.001, 0.004, -5.35], [1.539, 2.67, -5.348], [1.539, 0.891, -4.715], [-3.077, 3.554, -4.718], [-1.538, 6.221, -4.715], [3.077, 3.557, -4.714], [-0.0, 3.556, -4.716], [1.538, 0.888, -2.831], [-3.077, 3.553, -2.831], [-1.538, 6.217, -2.831], [3.077, 3.553, -2.831], [0.0, 3.553, -2.831], [0.0, 1.776, -2.204], [-4.615, 4.441, -2.204], [-3.077, 7.105, -2.204], [1.538, 4.441, -2.204], [-1.538, 4.441, -2.204], [0.0, 1.776, -0.317], [-4.615, 4.441, -0.317], [-3.077, 7.105, -0.317], [1.538, 4.441, -0.317], [-1.538, 4.441, -0.317], [-3.077, 5.329, 0.307], [-1.538, 2.664, 0.307], [0.0, 5.329, 0.307], [0.0, 0.0, 0.307], [1.538, 2.664, 0.307], [-3.077, 5.329, 2.2], [-1.538, 2.664, 2.2], [0.0, 5.329, 2.2], [0.0, 0.0, 2.2], [1.538, 2.664, 2.2], [0.0, 1.776, 2.831], [-4.615, 4.441, 2.831], [-3.077, 7.105, 2.831], [1.538, 4.441, 2.831], [-1.538, 4.441, 2.831], [0.0, 1.777, 4.714], [-4.616, 4.441, 4.713], [-3.076, 7.105, 4.711], [1.536, 4.44, 4.716], [-1.54, 4.44, 4.717], [1.54, 0.889, 5.342], [-3.081, 3.554, 5.349], [-1.539, 6.217, 5.346], [3.077, 3.551, 5.342], [-0.001, 3.551, 5.352], [-1.54, 6.218, 7.229], [3.076, 3.551, 7.222], [-4.606, 6.221, 7.223], [-3.088, 3.554, 7.234], [-0.006, 3.546, 7.239], [-1.555, 2.653, 7.849], [-6.142, 5.336, 7.846], [-3.078, 5.339, 7.863], [-0.012, 5.327, 7.861], [1.547, 2.658, 7.856], [-6.143, 5.331, 9.729], [-1.61, 2.671, 9.735], [-0.021, 5.263, 9.755], [1.55, 2.686, 9.748], [-3.061, 5.33, 9.761], [-0.026, 3.506, 10.342], [-3.116, 3.565, 10.381], [3.094, 3.529, 10.423], [-1.547, 6.239, 10.426], [1.549, 0.896, 10.47], [-0.171, 1.939, 11.882], [-4.62, 4.163, 11.974], [3.026, 1.784, 12.183], [-1.906, 4.084, 12.621], [1.121, 4.235, 13.533], [0.812, 0.712, 14.132], [-1.093, 5.896, 14.482], [-1.258, 2.93, 15.096], [2.884, 2.6, 15.05], [-3.413, 4.967, 15.822], [0.747, 4.784, 16.362], [0.818, 1.82, 16.748], [-1.367, 6.916, 17.143], [-1.643, 3.947, 17.729], [2.891, 3.654, 17.81], [-3.724, 5.92, 18.724], [0.566, 5.754, 19.017], [0.419, 2.732, 19.39], [-1.628, 7.724, 19.903], [-1.622, 4.712, 20.413]]}}], "notes_on_the_results": {"notes": ["the search could add or remove atoms at the chemical potentials given, as if from a reservoir, and the interface energy includes what that gained; had the two crystals been their only source, with pure elements left over, the same cells would give 1.65 J/m², or less if those elements reacted in turn"]}, "run_times": ["structure search with the learned potential PET-MAD, 3 runs (117 to 173 atoms): 409 to 852 s each on 16 vCPUs (AMD EPYC).", "r²SCAN relaxation in our DFT code, 3 runs (117 to 173 atoms): 123 to 267 s each on 16 vCPUs (Intel Xeon).", "r²SCAN single point in our DFT code (173 atoms): 1,074 s on 16 vCPUs (Intel Xeon).", "r²SCAN single point in our DFT code, 2 runs (117 to 120 atoms): 118 to 137 s each on 16 vCPUs (Intel Xeon)."]}